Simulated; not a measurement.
{"formula": "Ba2Sr7Ca3", "space_group": "P2/m", "property": "plasma frequency and Fermi velocity", "method": {"name": "r²SCAN", "program": "The DFT code and BoltzTraP2 26.3.1", "known_error": "In our tests on 28 metals, its plasma frequencies missed the measured ones by 13% in the median and were mostly too high, most of all in the magnets Fe and FeSn, at 1.7 and 2.6 times the measured."}, "notes": ["BoltzTraP2 interpolated the bands from 224 irreducible k-points. The sums over the Fermi surface are at 300 K, without spin–orbit coupling. The plasma frequency is Drude's, unscreened. All electrons are taken to have one mean free path λ, which isn't calculated. Correlations that make electrons heavier are left out.", "These are the figures of the magnetic order that is given, and can change much with that order."], "caution": "The crystal's structure or ground state is in some doubt; see the notes after the results.", "values": {"plasma_frequency_eV": 1.15, "rms_fermi_velocity_1e5_m_per_s": 2.24, "resistivity_times_mean_free_path_1e-16_ohm_m2": 92.3, "lowest_plasma_frequency_eV": 0.86, "highest_plasma_frequency_eV": 1.34, "resistivity_times_mean_free_path_along_best_axis_1e-16_ohm_m2": 63.2, "resistivity_times_mean_free_path_along_worst_axis_1e-16_ohm_m2": 146}, "structure": {"cell": {"a": 7.371, "b": 4.196, "c": 21.845, "beta": 92.96}, "sites": [["Ba", "2m", 0.2186, 0, 0.3366], ["Sr", "1b", 0, 0.5, 0], ["Sr", "2m", 0.1473, 0, 0.8416], ["Sr", "2m", 0.2543, 0, 0.5382], ["Sr", "2n", 0.3525, 0.5, 0.1586], ["Ca", "1d", 0.5, 0, 0], ["Ca", "2n", 0.2923, 0.5, 0.6944]], "relaxed_in": "r²SCAN", "starting_structure": "a calculated one from the Alexandria database"}, "ground_state": {"method": "r²SCAN", "program": "dft", "energy_above_hull_meV_per_atom": 58, "magnetic_order": "ferromagnetic", "kind_of_order_is_decided_in_this_method": false}, "notes_on_the_results": {"notes": ["The plasma frequency is 1.34 eV along b, 1.19 at 4° from c and 0.86 at 4° from the normal to the bc plane, with a root mean square of 1.15.", "The resistivity times λ is 63.2 × 10⁻¹⁶ Ω m² along b, 102 at 9° from c and 146 at 9° from the normal to the bc plane, with a harmonic mean of 92.3.", "The mean plasma frequency is 0.83 eV for the majority spin and 0.79 eV for the minority spin, which add in squares. In these sums the two spins have 0.32 and 0.24 states per eV and atom, with root-mean-square velocities of 2.16 and 2.34 × 10⁵ m/s. With one relaxation time, the current's spin polarisation is 5%, in favour of the majority spin.", "The remaining notes are on the crystal's structure and ground state.", "The magnetic order is undecided, since a rougher run with opposed spins, which are slight within the atomic spheres, ended near or below parallel spins and wasn't followed up. DFT often gives a metal weak moments that the real one lacks, so this one's may not be real.", "In its magnetic order, a distortion shifts atoms by up to 0.02 Å, which is averaged out in the structure that is given."]}, "run_times": {"this_property": ["r²SCAN single point with band energies, 5 runs (12 atoms, 144 k-points, spin-polarised): from 1.9 min (bands at 42 k-points) to 7.5 min (bands at 224 k-points) on 16 vCPUs, summing to 17 min.", "BoltzTraP2, band interpolation and Boltzmann transport, 3 runs (12 atoms, 30 bands): from 3 s (42 irreducible k-points) to 3 s (224 irreducible k-points) on 4 vCPUs (AMD EPYC), summing to 9 s.", "Together these used 4.6 vCPU-hours."]}}